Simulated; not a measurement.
{"formula": "BiGaTeO6", "space_group": "P312", "property": "Bader charges", "method": {"name": "r²SCAN, with Bader's analysis of the density", "program": "our DFT code", "known_error": "In our tests on over 100 crystals, our DFT code's and VASP's mean charges of an element differed by 0.01 e in the median, and by about 0.3 e at most, in perchlorates, where our DFT code's match a calculation with all the electrons."}, "notes": ["A Bader charge is not an oxidation state: in a salt it's usually smaller, and in an alloy it also counts how the atoms share the space.", "Our own script averages the atoms' charges, and gives any maximum of the density on a bond between two like atoms of a non-metal or metalloid to those atoms.", "The values leave out spin–orbit coupling.", "The remaining notes are on the crystal's structure and ground state.", "With spin–orbit coupling a gap in r²SCAN is usually too narrow, so it needn't be nearer the real one than the gap without."], "values": {"mean_charges_e": {"Bi": 2.13, "Ga": 2.02, "Te": 3.42, "O": -1.26}, "mean_basin_volumes_Å3": {"Bi": 17.9, "Ga": 7.0, "Te": 8.5, "O": 13.7}}, "structure": {"cell": {"a": 5.163, "c": 5.009}, "sites": [["Bi", "1a", 0, 0, 0], ["Ga", "1d", "1/3", "2/3", 0.5], ["Te", "1f", "2/3", "1/3", 0.5], ["O", "6l", 0.3741, 0.0074, 0.2854]], "relaxed_in": "r²SCAN", "starting_structure": "a calculated one from the Open Quantum Materials Database"}, "ground_state": {"method": "r²SCAN", "program": "our DFT code", "energy_above_hull_meV_per_atom": 0, "magnetic_order": "none"}, "notes_on_the_results": {"notes": ["The remaining notes are on the crystal's structure and ground state.", "Without spin–orbit coupling, a wide gap in r²SCAN of an oxide of Bi is typically within about 10% of the measured edge of absorption."]}, "run_times": {"this_property": ["Our DFT code, r²SCAN single point with Bader charges (9 atoms, 392 k-points): 10 s on 4 vCPUs (AMD EPYC)."]}}